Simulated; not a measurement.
{"formula": "TaS2", "space_group": "P6_3/mmc", "property": "magnetic ordering temperature, exchange couplings and magnons", "method": {"name": "r²SCAN linear response, with a classical Monte Carlo", "program": "The DFT code and UppASD 6.0.2"}, "notes": ["These values belong to the calculated collinear order, which may well not be the real one, and another order would have others.", "The spins are turned slightly, with all the electrons free to relax, and the energy is mapped on E = −Σ J e·e over pairs of unit vectors, so a positive J favours parallel spins.", "The Curie–Weiss temperature is much rougher than an ordering temperature, and can have the wrong sign where couplings compete.", "A coupling's neighbours are the number of such pairs that an atom of its first site has, on average.", "With the same couplings, quantum spins S would have mean-field and Curie–Weiss temperatures (S + 1)/S times as large as these classical ones.", "The values leave out spin–orbit coupling.", "The remaining notes are on the crystal's structure and ground state.", "The ground state's two gaps alone don't show whether spin–orbit coupling has inverted the bands.", "The magnetic orders were compared without spin–orbit coupling, which is strong on Ta, and can change which is lowest.", "r²SCAN+rVV10 can choose the wrong magnetic order, or give one to a crystal that really has none."], "caution": "Some of these results are doubtful; see the notes after them.", "structure": {"cell": {"a": 3.324, "c": 12.227}, "sites": [["Ta", "2b", 0, 0, 0.25], ["S", "4f", "1/3", "2/3", 0.1226]], "relaxed_in": "r²SCAN+rVV10", "starting_structure": "a measured one from the Crystallography Open Database"}, "values": {"neel_temperature_K": 156, "mean_field_temperature_K": 287, "curie_weiss_temperature_K": 66, "model_keeps_the_order": true, "magnon_bandwidth_meV": 227, "fastest_magnon_speed_km_per_s": 32, "slowest_magnon_speed_km_per_s": 11, "mean_spins_with_what_they_induce_μB": {"Ta": 1.14}, "chief_couplings": [{"pair": "Ta–Ta", "distance_Å": 3.32, "neighbours": 2, "spins": "parallel", "J_meV": 27.1}, {"pair": "Ta–Ta", "distance_Å": 5.76, "neighbours": 2, "spins": "opposed", "J_meV": 1.7}, {"pair": "Ta–Ta", "distance_Å": 6.65, "neighbours": 2, "spins": "parallel", "J_meV": -7.2}, {"pair": "Ta–Ta", "distance_Å": 6.65, "neighbours": 4, "spins": "opposed", "J_meV": -2.6}, {"pair": "Ta–Ta", "distance_Å": 6.96, "neighbours": 4, "spins": "parallel", "J_meV": 0.41}, {"pair": "Ta–Ta", "distance_Å": 6.96, "neighbours": 4, "spins": "opposed", "J_meV": 0.16}, {"pair": "Ta–Ta", "distance_Å": 8.79, "neighbours": 4, "spins": "opposed", "J_meV": -4.3}, {"pair": "Ta–Ta", "distance_Å": 11.51, "neighbours": 2, "spins": "parallel", "J_meV": -1.7}, {"pair": "Ta–Ta", "distance_Å": 11.51, "neighbours": 4, "spins": "opposed", "J_meV": 0.0}]}, "ground_state": {"method": "r²SCAN+rVV10", "program": "dft", "energy_above_hull_meV_per_atom": 0, "magnetic_order": "antiferromagnetic"}, "notes_on_the_results": {"notes": ["In this calculation it is an insulator, with a gap of 0.15 eV. That is judged on a k-mesh, between whose points so narrow a gap may close. The moment on Ta (0.15 μB) counts as induced, and not as a spin. Induced moments are by Hirshfeld's partitioning.", "All of one atom's couplings add up to: Ta +61.5 meV. In such a sum each counts as positive where it favours this order. The model fades them out between 7 and 14 Å, and each sum is of the faded ones, though the chief couplings are given whole. Pairs that the crystal's symmetry relates have different couplings in this order, which no Heisenberg model on a rigid lattice would give. The couplings are therefore averaged for all but the magnons, and then add up to: Ta +74.1 meV. In the model, parallel spins lie 29 meV per spin above this order, with the structure held.", "In the model this order is stable against every small turn, so no spiral, canting or other order lies lower.", "In one direction its order has next to no stiffness, since its layers or chains are hardly coupled or since couplings cancel, and a lone layer or chain of such spins never quite orders. So the Monte Carlo's figure is only an estimate: the temperature at which the order spreads across the finite sample that was simulated, or across one of its layers. Whether and where the real crystal orders would depend on its anisotropy and on quantum fluctuations, which are left out.", "The magnons are from linear spin-wave theory without anisotropy. The highest magnons lie above this calculation's gap of about 0.15 eV, though the theory assumes that they lie far below the electrons' own excitations. So their bandwidth may be far too high.", "The response is on a k-mesh of 90 points, with a smearing of 0.05 eV. The DFT code warned that this smearing is too wide for a gap on that mesh, so the couplings may be far from those at 0 K.", "Moments on 4d and 5d elements, here Ta, often shrink when they're turned far, which this model leaves out.", "The remaining notes are on the crystal's structure and ground state.", "In its magnetic order, a distortion shifts atoms by up to 0.01 Å, which is averaged out in the structure that is given.", "Calculated moments can open a gap as narrow as this crystal's in one that is really a metal, as r²SCAN's do in TaSe₂, though a real gap may also be wider."]}, "run_times": {"this_property": ["r²SCAN single point (24 atoms, 32 k-points, spin-polarised, light settings): 33 s on 4 vCPUs (AMD EPYC).", "r²SCAN single point with exchange couplings (24 atoms, 90 k-points, spin-polarised): 9.1 min on 16 vCPUs (Intel Xeon).", "UppASD, classical Heisenberg Monte Carlo temperature scan with the model's ground state and spin waves (4 spins and 220 couplings per cell, supercells of some thousands of spins): 2.7 min on 2 vCPUs (AMD EPYC).", "Together these used 2.5 vCPU-hours."]}}